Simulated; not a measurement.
{"formula": "TaNb5Mo6", "space_group": "Immm", "property": "relaxed structure and formation energy", "method": {"name": "r²SCAN", "program": "dft", "known_error": "On alloys and other crystals with few anions or none in our tests, it missed measured formation enthalpies by 0.05 eV per atom and volumes by 1.5% on average. Its competing phases and elements may have used any of our builds. Put on one zero, their energies agreed within 0.13 meV per atom in nine of ten, but about one magnetic run in fifty ended in another state."}, "notes": ["A learned potential took the relaxation's first steps, and DFT finished it. No distortion of lower symmetry was looked for, except any that an order of spins or orbitals brings, so the crystal may be unstable against one.", "The values with spin–orbit coupling rest on a further run, with no atom moved. All the others leave it out.", "The hull is built from a list of measured and predicted phases of these elements, in the same method. Most of those were relaxed by a learned potential and then loosely by DFT, which in a few left the potential's cell as it was.", "In our tests the cohesive energies of 22 transition metals missed by 0.4 eV per atom on average, and a compound carries its elements' errors in proportion.", "The states at the Fermi level are averaged over about 0.1 eV.", "A label such as Nb1 counts that element's sites, in the structure's order.", "The formation energy is relative to bcc Ta, bcc Nb and bcc Mo.", "Our list of phases has no other structure of this formula, so none was compared."], "values": {"formation_energy_eV_per_atom": -0.142, "energy_above_hull_meV_per_atom": 1, "cohesive_energy_eV_per_atom": 6.3, "band_gap_eV": 0.0, "states_at_fermi_level_per_eV_per_atom": 0.56, "unenhanced_sommerfeld_coefficient_mJ_per_K2_per_mol_of_atoms": 1.33, "density_g_per_cm3": 10.14, "volume_Å3_per_atom": 16.67, "magnetic_order": "none", "formation_energy_with_spin_orbit_eV_per_atom": -0.143, "band_gap_with_spin_orbit_eV": 0.0, "states_at_fermi_level_with_spin_orbit_per_eV_per_atom": 0.56, "dimensions_of_bonding": 3, "is_polar": false, "nearest_neighbours_Å": {"Nb–Mo": 2.78, "Ta–Mo": 2.79}, "neighbours": {"Ta": "8 Mo at 2.79 Å and 6 Nb (4 at 3.21 and 2 at 3.22 Å)", "Nb1": "8 Mo at 2.79 Å, 2 Ta at 3.22 Å and 4 Nb at 3.22 Å", "Nb2": "8 Mo (2 at 2.78 and 6 at 2.79 Å) and 6 Nb at 3.22 Å", "Nb3": "8 Mo (2 at 2.78 and 6 at 2.79 Å), 2 Ta at 3.21 Å and 4 Nb at 3.22 Å", "Mo1": "6 Nb (2 at 2.78 and 4 at 2.79 Å), 2 Ta at 2.79 Å and 6 Mo (1 at 3.21 and 5 at 3.22 Å)", "Mo2": "7 Nb (1 at 2.78 and 6 at 2.79 Å), 1 Ta at 2.79 Å and 6 Mo at 3.22 Å"}, "lowest_mixture_of_other_formulas": [{"formula": "NbMo", "space_group": "Pm-3m", "share_of_atoms": 0.417, "formation_energy_eV_per_atom": -0.13, "structure_is_from": "OQMD"}, {"formula": "Nb5Mo4", "space_group": "P-3m1", "share_of_atoms": 0.375, "formation_energy_eV_per_atom": -0.125, "structure_is_by_analogy": true}, {"formula": "Ta2Mo3", "space_group": "I4/mmm", "share_of_atoms": 0.208, "formation_energy_eV_per_atom": -0.199, "structure_is_from": "Alexandria"}], "energy_above_that_mixture_meV_per_atom": 1}, "structure": {"cell": {"a": 4.552, "b": 6.435, "c": 13.656}, "sites": [["Ta", "2a", 0, 0, 0], ["Nb", "2d", 0.5, 0, 0.5], ["Nb", "4i", 0, 0, 0.3332], ["Nb", "4j", 0.5, 0, 0.1659], ["Mo", "4h", 0, 0.2496, 0.5], ["Mo", "8l", 0, 0.2502, 0.1668]], "relaxed_in": "r²SCAN", "before_relaxation": {"source": "a calculated one from the Alexandria database", "space_group": "Immm", "cell": {"a": 4.581, "b": 6.453, "c": 13.702}, "sites": [["Ta", "2a", 0, 0, 0], ["Nb", "2d", 0.5, 0, 0.5], ["Nb", "4i", 0, 0, 0.3332], ["Nb", "4j", 0.5, 0, 0.1661], ["Mo", "4h", 0, 0.2498, 0.5], ["Mo", "8l", 0, 0.25, 0.1667]]}}, "notes_on_the_results": {"notes": ["The relaxed crystal is itself among the listed phases, one from Alexandria.", "No lower state came from starting with parallel spins."]}, "run_times": {"relaxation_and_ground_state": ["The learned potential PET-MAD, first guess at the structure, which DFT may not use (12 atoms): 12 s on 4 vCPUs (AMD EPYC).", "r²SCAN single point, 4 runs (12 atoms): from 11 s (160 k-points, light settings) to 21 s (160 k-points, spin-polarised, light settings) on 4 vCPUs (AMD EPYC), summing to 61 s.", "r²SCAN single point (12 atoms, 480 k-points): 12 s on 16 vCPUs (AMD EPYC).", "r²SCAN relaxation, 2 runs (12 atoms, 5 steps): 11 s (192 k-points) and 20 s (480 k-points) on 16 vCPUs (AMD EPYC).", "r²SCAN single point with band energies (12 atoms, 240 k-points, bands at 194 k-points): 16 s on 16 vCPUs (AMD EPYC).", "r²SCAN single point with density of states (12 atoms, 135 k-points, 1,080-point k-mesh for the density of states): 12 s on 16 vCPUs (AMD EPYC).", "r²SCAN+SOC single point with density of states (12 atoms, 135 k-points, 1,080-point k-mesh for the density of states): 40 s on 16 vCPUs (AMD EPYC).", "Together these used 34 vCPU-minutes."]}}